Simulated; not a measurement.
{"material": "amorphous Ge₃₈In₁₂Te₅₀", "nominal_atomic_percent": {"Ge": 38.0, "In": 12.0, "Te": 50.0}, "how_its_cells_were_made": "A learned potential (a NEP) cooled 6 melts of about 100 atoms (starting temperature 1200 K) at 0.7 to 2.1 K/ps, under 0.3 GPa, and another, PET-MAD, annealed them. VASP, in r²SCAN+rVV10 without spin, then relaxed each glass's atoms and volume at 0 K. The melts were cooled under a load, which was chosen to bring six trial glasses near their measured densities. So fast a quench leaves more disorder than a real glass has, and the composition may really crystallise or unmix.", "cells": 6, "density": {"method": "The volume that VASP's r²SCAN+rVV10 gave after the learned potential's quench.", "known_error": "It was about 4% under the measured density in 32 chalcogenide glasses and films.", "g_per_cm3": 5.64}, "thermal_conductivity": {"method": "Calculated by the harmonic theory of Allen and Feldman, in r²SCAN+rVV10 without spin, by our plane-wave PAW DFT code. That relaxed each cell's atoms again at its volume, to 0.003 eV/Å, and found its force constants by perturbation theory, at 300 eV and Γ. They were interpolated to 4×4×4 wavevectors, with the long-ranged forces of the Born charges. Those forces are left out in cells 2, 3, 4 and 5, where the filled and empty levels at that k-point, which may be a defect's, lie within 0.5 eV, and the levels there are smeared by 0.05 eV. A mode's diffusivity sums its couplings to the others by the heat flux, and we gave that sum's delta function a Gaussian's standard deviation of 0.31 to 0.33 meV, which is four spacings of the lower half of the modes. The modes have Bose–Einstein statistics, and the structure is frozen at every temperature. Anharmonicity, the long free paths of sound waves, any electrons' heat and a film's interfaces are left out.", "known_error": "It usually reads low, and it failed its check on changes. For about 35 chalcogenide glasses and films at room temperature, it gave a median of about 0.75 of the measured value, and 0.6 to 1.15 for eight in ten. Most bulk selenides read about 0.7, as did Ge₂Sb₂Te₅, the best-measured film, while one laboratory's films and two Te-rich glasses mostly read high. It followed the changes among bulk Ge–Ga–Se glasses, but among like tellurides it did worse than assuming none. Other temperatures are unchecked, and many such glasses soften or crystallise below 600 K.", "numerical_tests": "In tests on about ten chalcogenide cells, another k-point moved the value at 300 K by up to 4%, and the recommended 500 eV by about 1% at most. Leaving out the Born charges' forces lowered it by 2 to 6%. VASP's force constants, with our own sum, gave 7% more in one cell. Twice the atoms moved GeSe₂'s by −1 ± 3%.", "at_300_k_w_per_m_k": 0.164, "its_standard_error_over_the_cells": 0.002, "by_cell_at_300_k_w_per_m_k": {"1": 0.172, "2": 0.156, "3": 0.165, "4": 0.166, "5": 0.161, "6": 0.164}, "thermal_diffusivity_at_300_k_mm2_per_s": 0.126, "by_temperature_w_per_m_k": {"100 K": 0.152, "150 K": 0.159, "200 K": 0.162, "250 K": 0.163, "300 K": 0.164, "400 K": 0.165, "500 K": 0.165, "600 K": 0.165}}, "minimum_thermal_conductivity": {"method": "Cahill and Pohl's formula, for comparison, with the speeds of sound from Voigt's averages of VASP's r²SCAN+rVV10 elastic constants. For those a learned potential proposed how the ions follow a strain.", "known_error": "It reads high. For about 35 chalcogenides, the value at 300 K was a median 1.3 times the measured one, and 1.1 to 2.1 for eight in ten. Such cells' Young's moduli average about 14% under the measured ones, so the speeds are probably a little low.", "longitudinal_and_transverse_speeds_km_per_s": [2.64, 1.47], "at_300_k_w_per_m_k": 0.31, "at_high_temperature_w_per_m_k": 0.31}, "thermodynamics": {"method": "Our harmonic sums over the same r²SCAN+rVV10 modes of our DFT code, at constant volume.", "known_error": "They weren't checked against measurements. They leave out anharmonicity, expansion, the glass transition and the configurational entropy.", "heat_capacity_j_per_g_k": {"100 K": 0.188, "150 K": 0.212, "200 K": 0.222, "250 K": 0.227, "300 K": 0.23, "400 K": 0.233, "500 K": 0.235, "600 K": 0.235}, "vibrational_entropy_at_300_k_j_per_k_and_mole_of_atoms": 46.2, "zero_point_energy_mev_per_atom": 20.3}, "vibrations": {"method": "Our sums over the same harmonic r²SCAN+rVV10 modes and Allen–Feldman diffusivities of our DFT code, with the cells pooled. A participation ratio is 1 where all atoms share a mode's energy equally.", "known_error": "They weren't checked against measurements. In four cells of various glasses, VASP's wavenumbers agreed within about 5 cm⁻¹ (root mean square). So small a cell describes the lowest band poorly, and overstates a localised mode's participation ratio.", "columns": ["per cent of the modes", "their mean diffusivity in mm²/s", "per cent of the conductivity at 300 K", "their mean participation ratio at Γ", "per cent of the infrared intensity at Γ, by the Born charges of cells 1 and 6"], "by_wavenumber_per_cm": {"0 to 20": [2.0, 0.581, 9.5, 0.26, 0.7], "20 to 40": [10.5, 0.291, 24.9, 0.45, 3.5], "40 to 60": [15.2, 0.215, 26.5, 0.5, 6.9], "60 to 80": [14.0, 0.154, 17.5, 0.47, 6.1], "80 to 100": [9.4, 0.096, 7.3, 0.35, 8.3], "100 to 120": [7.5, 0.066, 4.0, 0.26, 14.3], "120 to 140": [7.5, 0.05, 3.0, 0.22, 15.7], "140 to 160": [9.4, 0.045, 3.3, 0.23, 17.1], "160 to 180": [9.7, 0.035, 2.6, 0.19, 12.9], "180 to 200": [6.5, 0.023, 1.1, 0.12, 6.7], "200 to 220": [3.9, 0.012, 0.3, 0.07, 4.4], "220 to 240": [2.6, 0.006, 0.1, 0.05, 2.6], "240 to 260": [1.3, 0.001, 0.0, 0.04, 0.6], "260 to 280": [0.6, 0.002, 0.0, 0.04, 0.2]}}, "notes_on_the_results": {"remarks": ["1 of the 6 melts showed Bragg peaks at first, and ended amorphous only when cooled again, faster."]}, "run_times": ["r²SCAN+rVV10 relaxation, perturbation theory with a field and Allen–Feldman sums in our DFT code, 2 runs (100 atoms): 983 to 1,135 s each on 16 vCPUs (AMD EPYC).", "r²SCAN+rVV10 relaxation, perturbation theory and Allen–Feldman sums in our DFT code, 4 runs (100 atoms): 915 to 1,101 s each on 16 vCPUs (AMD EPYC)."]}